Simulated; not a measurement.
{"reaction": "WPhF5 → WF5 + Ph", "what": "Loss of Ph from pentafluoro(phenyl)tungsten as a radical, in the gas", "ligands": {"Ph": "phenyl"}, "about": "Each species is calculated as one uncharged molecule in vacuum, in its lowest form found, whatever its form in a real solid, liquid or vapour. Molecules are chosen to fill series, and some have never been made.", "series": ["Loss of X from WF5X as a radical, in the gas"], "method": {"program": "The DFT code, in Gaussian basis sets, with all electrons and scalar relativity (X2C).", "structures": "Shapes, conformers and spins were searched with the learned potential OrbMol-v2. The lowest few of each spin were then relaxed in PBE0-D3(BJ), which also gave the harmonic vibrations. That used x2c-TZVPPall on C and H, and the energies' basis on other atoms.", "energies": "Single points on those structures, each with a search for lower electronic states, in x2c-TZVPPall (quadruple zeta from K on) with added diffuse functions, and with no counterpoise correction. Open shells are unrestricted, and so is a singlet where that lowers it. Each species has the spin that is lowest in ωB97M-V, which is the main method. ωB97M(2) is a double hybrid. Its second-order term can fail badly for a partly filled d shell, above all in the first row.", "CCSD(T)": "On restricted Hartree–Fock orbitals, in x2c-TZVPPall, plus MP2's change on going to x2c-QZVPPall with added diffuse functions. Hf to Hg instead have cc-pwCVTZ-PP and cc-pwCVQZ-PP, with core potentials. The valence is correlated, with any shells just under it, and the rest is frozen. It isn't extrapolated to a complete basis.", "thermal_terms": "An ideal gas at 1 bar, of rigid rotors with PBE0-D3(BJ)'s unscaled harmonic vibrations. The entropy of modes under about 100 cm⁻¹ is damped by Grimme's formula. Only one conformer counts, so entropies and free energies of floppy molecules are rough. All the methods share these terms, and the spin–orbit shift.", "charges_and_bond_orders": "Intrinsic charges and spin populations come from the DFT code's own form of intrinsic atomic orbitals, and bond orders are Wiberg–Mayer indices in similar orbitals.", "spin_orbit_coupling": "Its shift is that of self-consistent two-component PBE0, in a triple-zeta basis with spin–orbit core potentials on heavy atoms. A light degenerate radical has its first-order lowering instead, and a free F, Cl or Br atom has its hydride's shift plus that lowering (an atom's from the DFT code's built-in PBE atom)."}, "check_against_measurements": "This reaction counts as unchecked, as the check had too few cases like it. On 30 measured transition metals' bond enthalpies (nearly all to F, Cl or methyl, and none of them to Zr or Hf), ωB97M-V is off by a mean of 18 kJ/mol (4.8%), and passes the marks that were set beforehand.", "check_of_the_search": "Of 139 random reactions that were searched again, with 2.5 times the effort and other random starts, 0 of 263 species and 2 of 32 saddles came out over 4 kJ/mol lower. The largest fall in a barrier was 41 kJ/mol (13%). The reaction enthalpies moved by a mean of 0.1 kJ/mol (0.04%). That leaves out 1 whose repeat hadn't ended.", "products_less_reactants": {"enthalpy_at_298_K_kJ_per_mol": {"ωB97M-V": 227.7, "PBE0-D3(BJ)": 236.4, "r²SCAN-D4": 252.3, "ωB97M(2)": 249.9, "CCSD(T)": 242.5}, "agreement": "The 5 values agree on its sign. They span 25 kJ/mol, or 11% of ωB97M-V's.", "its_parts_kJ_per_mol": {"ωB97M-V electronic energy": 244.3, "spin–orbit shift": -7.0, "PBE0-D3(BJ) zero-point energy": -10.7, "heating to 298 K": 1.1}, "PBE0-D3(BJ)_entropy_at_298_K_J_per_mol_K": 191, "ωB97M-V_Gibbs_energy_at_1_bar_kJ_per_mol": {"298 K": 171, "500 K": 131, "700 K": 92}, "D3(BJ)_dispersion's_part_of_PBE0's_value_kJ_per_mol": 16.2}, "the_broken_bond_in_PBE0-D3(BJ)": {"ligand": "Ph", "distances_Å": {"W–C": 2.102}, "bond_order": 0.86, "relaxed_force_constant_N_per_m": 253, "ligand's_intrinsic_charge_e": -0.17, "ligand's_Bader_charge_e": -0.25, "electronic_energy_to_part_the_unrelaxed_fragments_kJ_per_mol": 352, "their_relaxation_afterwards_kJ_per_mol": {"the rest": -82, "the ligand": -16}}, "ceilings_on_the_rate": {"method": "A rough ceiling, as no path was searched: the equilibrium constant, times the rate at which the two products would rejoin if every collision of hard spheres 5 Å across did so, and at most kT/h. A barrier to rejoining, a change of spin or the need to line up makes the real rate lower, perhaps by powers of ten. It's the forward rate alone, in the high-pressure limit, so a small molecule at a reactor's pressure can be far slower, and a surface far faster. The rates aren't checked against measurements, and an error of 10 kJ/mol changes one 8-fold at 300 °C. The methods share their entropies, whose error can be tenfold too, and isn't in the spread.", "200 °C": {"log10_of_the_rate_per_s": {"ωB97M-V": -5.4, "PBE0-D3(BJ)": -6.3, "r²SCAN-D4": -8.1, "ωB97M(2)": -7.8, "CCSD(T)": -7.0}, "spread_across_methods_in_powers_of_ten": 2.7, "in_ωB97M-V": {"set_by": "the products' parting", "ΔH_kJ_per_mol": 226, "log10_of_the_prefactor_of_exp(−ΔH/RT)_per_s": 19.6}}, "300 °C": {"log10_of_the_rate_per_s": {"ωB97M-V": -1.0, "PBE0-D3(BJ)": -1.8, "r²SCAN-D4": -3.2, "ωB97M(2)": -3.0, "CCSD(T)": -2.3}, "spread_across_methods_in_powers_of_ten": 2.2, "in_ωB97M-V": {"set_by": "the products' parting", "ΔH_kJ_per_mol": 225, "log10_of_the_prefactor_of_exp(−ΔH/RT)_per_s": 19.5}}, "400 °C": {"log10_of_the_rate_per_s": {"ωB97M-V": 2.1, "PBE0-D3(BJ)": 1.4, "r²SCAN-D4": 0.2, "ωB97M(2)": 0.3, "CCSD(T)": 0.9}, "spread_across_methods_in_powers_of_ten": 1.9, "in_ωB97M-V": {"set_by": "the products' parting", "ΔH_kJ_per_mol": 223, "log10_of_the_prefactor_of_exp(−ΔH/RT)_per_s": 19.4}}}, "species": [{"species": "WPhF5", "name": "pentafluoro(phenyl)tungsten", "formula": "C6H5F5W", "spin": "singlet", "starts_relaxed": {"by the learned potential": 24, "by DFT, until clearly higher": 2}, "in_PBE0-D3(BJ)": {"bonds_to_the_centre": [{"ligand": "Ph", "count": 1, "distances_Å": {"W–C": 2.102}, "bond_order": 0.86, "relaxed_force_constant_N_per_m": 253, "ligand's_intrinsic_charge_e": -0.17}, {"ligand": "F", "count": 3, "distances_Å": {"W–F": 1.838}, "bond_order": 0.8, "relaxed_force_constant_N_per_m": 470, "ligand's_intrinsic_charge_e": -0.43}, {"ligand": "F", "count": 1, "distances_Å": {"W–F": 1.875}, "bond_order": 0.73, "relaxed_force_constant_N_per_m": 385, "ligand's_intrinsic_charge_e": -0.46}, {"ligand": "F", "count": 1, "distances_Å": {"W–F": 1.849}, "bond_order": 0.79, "relaxed_force_constant_N_per_m": 411, "ligand's_intrinsic_charge_e": -0.43}], "angles_degrees": {"C–W–F": [81, 92, 94, 163], "F–W–F": [82, 86, 87, 89, 93, 96, 104, 170, 173]}, "centre's_charge_e": {"intrinsic": 2.33, "Bader": 3.32}, "dipole_moment_D": 4.13, "highest_filled_level_eV": -8.04, "orbital_gap_eV": 3.9, "zero_point_energy_kJ_per_mol": 269.2, "entropy_at_298_K_J_per_mol_K": 471, "strongest_harmonic_infrared_bands_[cm⁻¹,km/mol]": [[622, 161], [693, 276], [702, 202], [732, 112], [1101, 112]], "atoms_Å": "W 0.000 0.000 0.000; C 2.392 -1.832 -0.257; C 3.127 -2.955 -0.591; C 2.525 -4.010 -1.261; C 1.180 -3.938 -1.600; C 0.444 -2.816 -1.271; C 1.024 -1.738 -0.589; H 2.887 -1.025 0.266; H 4.177 -3.005 -0.327; H 3.104 -4.888 -1.520; H 0.707 -4.760 -2.123; H -0.602 -2.769 -1.544; F 1.462 0.649 0.904; F -1.302 1.334 0.196; F -0.521 -0.693 1.619; F -1.369 -0.837 -0.920; F 0.628 0.949 -1.443"}}, {"species": "WF5", "name": "tungsten pentafluoride", "formula": "F5W", "spin": "doublet", "⟨S²⟩_in_ωB97M-V": 0.752, "starts_relaxed": {"by the learned potential": 16, "by DFT, until clearly higher": 5}, "in_PBE0-D3(BJ)": {"bonds_to_the_centre": [{"ligand": "F", "count": 2, "distances_Å": {"W–F": 1.826}, "bond_order": 0.88, "relaxed_force_constant_N_per_m": 272, "ligand's_intrinsic_charge_e": -0.42}, {"ligand": "F", "count": 2, "distances_Å": {"W–F": 1.882}, "bond_order": 0.73, "relaxed_force_constant_N_per_m": 450, "ligand's_intrinsic_charge_e": -0.5}, {"ligand": "F", "count": 1, "distances_Å": {"W–F": 1.805}, "bond_order": 0.89, "relaxed_force_constant_N_per_m": 545, "ligand's_intrinsic_charge_e": -0.4}], "angles_degrees": {"F–W–F": [90, 109, 125, 126, 179]}, "centre's_charge_e": {"intrinsic": 2.25, "Bader": 3.08}, "centre's_intrinsic_spin_population": 0.84, "dipole_moment_D": 0.73, "highest_filled_level_eV": -6.92, "orbital_gap_eV": 3.11, "zero_point_energy_kJ_per_mol": 27.9, "entropy_at_298_K_J_per_mol_K": 373, "strongest_harmonic_infrared_bands_[cm⁻¹,km/mol]": [[194, 22], [647, 177], [663, 285], [748, 157], [760, 21]], "atoms_Å": "W 0.000 0.000 0.000; F -0.777 -0.632 -1.526; F -0.736 -1.440 0.963; F 1.660 -0.736 0.181; F 0.746 1.425 -0.978; F -0.762 1.170 1.144"}}, {"species": "Ph", "name": "phenyl radical", "formula": "C6H5", "smiles": "[c]1ccccc1", "spin": "doublet", "⟨S²⟩_in_ωB97M-V": 0.759}], "run_times": ["search over shapes, conformers and spins, with the learned potential OrbMol-v2, 3 runs (6 to 17 atoms): 17 to 71 s each on 4 vCPUs (AMD EPYC).", "PBE0-D3(BJ) relaxations and vibrations, in the DFT code (17 atoms): 673 s on 8 vCPUs (AMD EPYC).", "single points in four functionals, with PBE0's charges and bond orders, in the DFT code (17 atoms): 247 s on 8 vCPUs (AMD EPYC).", "PBE0-D3(BJ) relaxations and vibrations, in the DFT code, 2 runs (6 to 11 atoms): 28 to 1,628 s each on 4 vCPUs (AMD EPYC).", "single points in four functionals, with PBE0's charges and bond orders, in the DFT code, 2 runs (6 to 11 atoms): 41 to 118 s each on 4 vCPUs (AMD EPYC).", "PBE0 single points without and with spin–orbit coupling, in the DFT code (17 atoms): 27 s on 8 vCPUs (AMD EPYC).", "CCSD(T) in a triple-zeta basis, and MP2 in a quadruple-zeta one, in the DFT code (17 atoms): 36 s on one H200.", "PBE0 single points without and with spin–orbit coupling, in the DFT code, 2 runs (6 to 11 atoms): 17 to 35 s each on 4 vCPUs (AMD EPYC).", "CCSD(T) in a triple-zeta basis, and MP2 in a quadruple-zeta one, in the DFT code, 2 runs (6 to 11 atoms): 76 to 285 s each on 16 vCPUs (AMD EPYC).", "PBE0-D3(BJ) single points of the two unrelaxed fragments, in the DFT code (6 atoms): 16 s on 8 vCPUs (AMD EPYC)."]}